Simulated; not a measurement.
{"formula": "SrSnBr4", "space_group": "C2/m", "property": "Bader charges", "method": {"name": "r²SCAN+rVV10, with Bader's analysis of the density", "program": "our DFT code", "known_error": "In our tests on over 100 crystals, our DFT code's and VASP's mean charges of an element differed by 0.01 e in the median, and by about 0.3 e at most, in perchlorates, where our DFT code's match a calculation with all the electrons."}, "notes": ["Sites are numbered by element in the order of the structure's list, and are given only where an element's atoms differ by 0.05 e or more.", "A Bader charge is not an oxidation state: in a salt it's usually smaller, and in an alloy it also counts how the atoms share the space.", "Our own script averages the atoms' charges, and gives any maximum of the density on a bond between two like atoms of a non-metal or metalloid to those atoms.", "The values leave out spin–orbit coupling.", "The remaining notes are on the crystal's structure and ground state.", "The gap of a halide in r²SCAN+rVV10 is typically 25 to 35% too narrow, by our tests."], "structure": {"cell": {"a": 14.564, "b": 4.429, "c": 7.697, "beta": 121.79}, "sites": [["Sr", "2a", 0, 0, 0], ["Sn", "2d", 0, 0.5, 0.5], ["Br", "4i", 0.1298, 0, 0.7919], ["Br", "4i", 0.3713, 0, 0.6989]], "relaxed_in": "r²SCAN+rVV10", "starting_structure": "a calculated one, made by putting other elements into a structure from the Materials Project or the Crystallography Open Database and relaxing it with the learned potential PET-OMat"}, "values": {"mean_charges_e": {"Sr": 1.58, "Sn": 1.19, "Br": -0.69}, "charges_of_unlike_sites_e": {"Br1": -0.66, "Br2": -0.72}, "mean_basin_volumes_Å3": {"Sr": 19.6, "Sn": 24.0, "Br": 41.3}}, "ground_state": {"method": "r²SCAN+rVV10", "program": "our DFT code", "energy_above_hull_meV_per_atom": 56, "magnetic_order": "none"}, "run_times": {"this_property": ["Our DFT code, r²SCAN+rVV10 single point with Bader charges (6 atoms, 189 k-points): 24 s on 4 vCPUs (Intel Xeon)."]}}